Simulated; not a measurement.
{"material": "amorphous B₀.₅Si₀.₅O₁.₅N₀.₁₇ on GaN", "family": "amorphous insulators on GaN and silicon carbide", "design": {"channel": "GaN", "host": "Si", "guest": "B", "share": 0.5, "nitrogen": 0.1}, "what": "one cell of amorphous B₀.₅Si₀.₅O₁.₅N₀.₁₇", "formula": "B24N8O72Si24", "method": "Quenched from the melt with the learned potential PET-MAD, which also gave the vibrations, and relaxed with its cell in r²SCAN (our DFT code). The gap with vibrations is from one snapshot, so its difference from the gap at rest is noisy. A gap is at Γ. It passes over one filled level for every 20 anions, and up to as many empty ones that are spread over fewer than ten atoms. The optical permittivity is from r²SCAN in VASP.", "check_against_measurements": {"summary": "Barriers for holes were compared with 18 photoemission values from three groups, mostly of simple oxides on GaN. A change of insulator within one group's values was 0.63 eV off, against 1.03 eV for predicting no change, but among the metal oxides alone it was hardly better than predicting no change. Barriers for electrons failed the same check (1.6 eV off, no better than no change), and oxynitrides, the interface's own dipole and the other properties are unchecked.", "properties": {"barrier for holes": {"bar": "missed, with an error in a change of 0.63 eV, where 0.5 was allowed and predicting no change gives 1.03", "least_change_taken_as_resolved": "0.65 eV"}}, "failed": {"barrier for electrons": "an error in a change of 1.63 eV, against a bar of 0.50 and 1.60 for predicting no change"}}, "caveats": ["The hybrid's gaps of these glasses can miss those of real films by about 2 eV either way. Silica's is 9.9 eV against a measured 8.9 (Afanas'ev and Stesmans, 2000), and MgO's barriers on GaN are 2.3 eV for holes and 0.1 for electrons, against a measured 1.2 and 2.8 (Supardan and colleagues, 2019)."], "caution": "Some of these results are doubtful; see the notes after them.", "quench_ps": 13.8, "partly_crystallised": false, "density_g_cm3": 1.988, "optical_permittivity_zz": 2.25, "gap_ev": {"r2scan": 5.493, "hse06": 6.415, "dielectric_dependent_pbe0": 8.922, "dielectric_dependent_pbe0_with_vibrations": 8.683}, "cations": {"B": {"anions_around": 2.792, "median_bond_angstrom": 1.366}, "Si": {"anions_around": 4.0, "median_bond_angstrom": 1.623}}, "largest_force_left_ev_angstrom": 0.073, "structure_from_learned_potential": {"lattice_angstrom": [[12.258, 0.0, 0.0], [0.0, 12.258, 0.0], [0.0, 0.0, 12.258]], "sites_fractional": [["O", 0.1317, 0.9608, 0.6048], ["Si", 0.3058, 0.384, 0.0024], ["O", 0.4309, 0.4094, 0.4242], ["Si", 0.7979, 0.0232, 0.8901], ["O", 0.6174, 0.4569, 0.0472], ["O", 0.7359, 0.747, 0.9917], ["O", 0.1995, 0.0397, 0.8673], ["O", 0.287, 0.5111, 0.7259], ["B", 0.3991, 0.6749, 0.1325], ["B", 0.3866, 0.7627, 0.6581], ["O", 0.25, 0.4333, 0.1114], ["O", 0.3545, 0.7115, 0.8814], ["O", 0.4792, 0.6115, 0.0878], ["O", 0.1364, 0.693, 0.9218], ["Si", 0.6622, 0.8392, 0.9294], ["O", 0.1176, 0.1372, 0.1828], ["Si", 0.245, 0.9171, 0.547], ["N", 0.973, 0.3691, 0.8315], ["B", 0.0019, 0.1668, 0.4257], ["B", 0.3442, 0.4792, 0.4181], ["B", 0.5688, 0.152, 0.3974], ["Si", 0.3744, 0.1369, 0.9995], ["Si", 0.841, 0.386, 0.7749], ["Si", 0.5136, 0.52, 0.9984], ["B", 0.7236, 0.4776, 0.0679], ["B", 0.1246, 0.2126, 0.264], ["O", 0.564, 0.7855, 0.8609], ["B", 0.1231, 0.7874, 0.4228], ["Si", 0.2006, 0.9888, 0.9922], ["B", 0.2699, 0.4232, 0.792], ["O", 0.115, 0.6203, 0.1495], ["O", 0.2771, 0.4816, 0.3269], ["O", 0.0626, 0.7688, 0.7331], ["N", 0.9059, 0.6741, 0.8581], ["B", 0.4913, 0.7173, 0.3134], ["O", 0.6645, 0.0565, 0.1527], ["O", 0.8474, 0.9544, 0.3901], ["O", 0.7484, 0.3137, 0.8351], ["O", 0.8129, 0.3323, 0.3514], ["B", 0.2908, 0.0765, 0.8128], ["O", 0.3012, 0.6915, 0.0822], ["O", 0.2543, 0.2067, 0.5642], ["N", 0.3179, 0.8297, 0.6206], ["O", 0.9651, 0.5024, 0.2314], ["B", 0.6748, 0.1369, 0.2272], ["B", 0.2909, 0.1061, 0.5957], ["Si", 0.8476, 0.6322, 0.7343], ["Si", 0.8341, 0.6575, 0.9798], ["O", 0.5631, 0.1352, 0.5074], ["Si", 0.6106, 0.0584, 0.0316], ["O", 0.3816, 0.1071, 0.8702], ["O", 0.4103, 0.3559, 0.2196], ["O", 0.2422, 0.8654, 0.9792], ["O", 0.2079, 0.286, 0.2619], ["O", 0.9215, 0.6595, 0.0801], ["O", 0.5465, 0.7996, 0.372], ["O", 0.8328, 0.1083, 0.7928], ["O", 0.9904, 0.5023, 0.4359], ["O", 0.4974, 0.1259, 0.0445], ["Si", 0.2346, 0.5208, 0.6025], ["O", 0.4581, 0.6962, 0.7019], ["Si", 0.2822, 0.3883, 0.2313], ["B", 0.7204, 0.7459, 0.5864], ["Si", 0.0018, 0.5571, 0.1142], ["O", 0.6021, 0.9267, 0.0088], ["O", 0.4202, 0.7258, 0.2302], ["O", 0.4284, 0.4241, 0.9837], ["O", 0.7473, 0.9065, 0.8517], ["B", 0.043, 0.0054, 0.5555], ["O", 0.1763, 0.4044, 0.578], ["O", 0.9371, 0.6333, 0.6381], ["N", 0.1098, 0.7334, 0.324], ["O", 0.3143, 0.2536, 0.0112], ["O", 0.7795, 0.537, 0.9911], ["O", 0.8022, 0.508, 0.7531], ["Si", 0.05, 0.6999, 0.6196], ["O", 0.2413, 0.4349, 0.8988], ["O", 0.1502, 0.6176, 0.6108], ["O", 0.2965, 0.081, 0.7035], ["Si", 0.7216, 0.1849, 0.8132], ["B", 0.9791, 0.5027, 0.337], ["O", 0.5279, 0.5788, 0.88], ["O", 0.9006, 0.1944, 0.4628], ["B", 0.9086, 0.9844, 0.3087], ["O", 0.6423, 0.6957, 0.523], ["O", 0.2075, 0.8596, 0.4336], ["N", 0.016, 0.4644, 0.0187], ["O", 0.6493, 0.18, 0.7022], ["O", 0.0052, 0.8648, 0.917], ["B", 0.5815, 0.7083, 0.4326], ["B", 0.05, 0.0503, 0.1578], ["O", 0.7739, 0.8354, 0.5497], ["Si", 0.4887, 0.3436, 0.3248], ["O", 0.4914, 0.2141, 0.348], ["B", 0.8166, 0.2646, 0.4415], ["B", 0.0044, 0.4157, 0.9277], ["B", 0.1183, 0.68, 0.2372], ["O", 0.7306, 0.26, 0.5135], ["O", 0.6093, 0.3919, 0.304], ["O", 0.3213, 0.5438, 0.5065], ["Si", 0.1968, 0.2926, 0.6441], ["B", 0.9886, 0.9516, 0.9855], ["O", 0.2951, 0.051, 0.0608], ["O", 0.273, 0.3193, 0.7496], ["Si", 0.6755, 0.1548, 0.5747], ["N", 0.0745, 0.9951, 0.0531], ["N", 0.9672, 0.0144, 0.229], ["O", 0.058, 0.0832, 0.4752], ["O", 0.8953, 0.3177, 0.6719], ["O", 0.7441, 0.7009, 0.687], ["B", 0.9923, 0.3074, 0.7291], ["Si", 0.0301, 0.7487, 0.8593], ["O", 0.5275, 0.626, 0.3725], ["O", 0.3125, 0.0289, 0.5193], ["O", 0.0505, 0.7706, 0.5093], ["Si", 0.7248, 0.3524, 0.2542], ["O", 0.8899, 0.0046, 0.982], ["O", 0.7695, 0.4377, 0.1617], ["Si", 0.2555, 0.737, 0.9656], ["Si", 0.8271, 0.9522, 0.5239], ["Si", 0.4762, 0.6916, 0.8354], ["O", 0.6556, 0.1146, 0.3368], ["O", 0.7064, 0.2372, 0.1915], ["O", 0.0794, 0.2521, 0.6918], ["O", 0.9422, 0.9674, 0.5842], ["O", 0.7458, 0.0448, 0.5647], ["O", 0.0487, 0.2244, 0.3443], ["N", 0.6896, 0.1091, 0.9282]]}, "structure_after_r2scan": {"lattice_angstrom": [[12.47, 0.021, 0.103], [0.021, 12.606, 0.464], [0.103, 0.464, 11.697]], "sites_fractional": [["O", 0.1315, 0.961, 0.5987], ["Si", 0.3154, 0.3731, 0.9969], ["O", 0.4455, 0.4679, 0.3949], ["Si", 0.808, 0.0199, 0.9033], ["O", 0.6141, 0.4584, 0.031], ["O", 0.7441, 0.7468, 0.9927], ["O", 0.206, 0.0332, 0.8566], ["O", 0.2756, 0.5096, 0.7155], ["B", 0.3966, 0.6564, 0.1383], ["B", 0.3958, 0.7911, 0.6379], ["O", 0.2555, 0.4098, 0.1105], ["O", 0.3616, 0.7298, 0.8766], ["O", 0.4775, 0.6014, 0.0897], ["O", 0.1458, 0.6961, 0.9207], ["Si", 0.6706, 0.8423, 0.9337], ["O", 0.1222, 0.1241, 0.1799], ["Si", 0.2415, 0.934, 0.5258], ["N", 0.9833, 0.3694, 0.8389], ["B", 0.9965, 0.1687, 0.4184], ["B", 0.3383, 0.4904, 0.4031], ["B", 0.5446, 0.1701, 0.4401], ["Si", 0.3811, 0.1294, 0.9903], ["Si", 0.8535, 0.3882, 0.784], ["Si", 0.5109, 0.5258, 0.9886], ["B", 0.7198, 0.472, 0.05], ["B", 0.1248, 0.1984, 0.2579], ["O", 0.5697, 0.7999, 0.8656], ["B", 0.1299, 0.8059, 0.4011], ["Si", 0.2068, 0.9826, 0.9904], ["B", 0.2685, 0.4136, 0.7773], ["O", 0.1093, 0.6025, 0.1637], ["O", 0.2655, 0.4497, 0.3311], ["O", 0.0692, 0.7719, 0.7235], ["N", 0.9156, 0.6768, 0.8581], ["B", 0.4905, 0.6959, 0.3213], ["O", 0.6406, 0.0458, 0.1822], ["O", 0.832, 0.9793, 0.3962], ["O", 0.7639, 0.3149, 0.855], ["O", 0.8091, 0.3165, 0.3381], ["B", 0.2912, 0.0809, 0.7974], ["O", 0.3017, 0.6774, 0.0847], ["O", 0.2367, 0.2213, 0.5378], ["N", 0.3194, 0.8504, 0.6024], ["O", 0.9508, 0.489, 0.2474], ["B", 0.635, 0.1309, 0.2463], ["B", 0.2771, 0.122, 0.5702], ["Si", 0.8565, 0.6343, 0.7345], ["Si", 0.8376, 0.6572, 0.982], ["O", 0.5587, 0.1283, 0.5503], ["Si", 0.6151, 0.045, 0.0467], ["O", 0.3788, 0.1144, 0.8538], ["O", 0.4137, 0.3388, 0.2339], ["O", 0.2468, 0.8613, 0.9891], ["O", 0.2167, 0.2556, 0.2669], ["O", 0.9181, 0.647, 0.09], ["O", 0.4838, 0.7343, 0.4311], ["O", 0.8485, 0.116, 0.81], ["O", 0.9422, 0.471, 0.463], ["O", 0.5007, 0.1041, 0.0323], ["Si", 0.2214, 0.5281, 0.5887], ["O", 0.4714, 0.7325, 0.689], ["Si", 0.2847, 0.3611, 0.2378], ["B", 0.7273, 0.7488, 0.5906], ["Si", 0.9978, 0.5466, 0.1269], ["O", 0.6187, 0.918, 0.0265], ["O", 0.4102, 0.6904, 0.2464], ["O", 0.4233, 0.4385, 0.9678], ["O", 0.7511, 0.9179, 0.8513], ["B", 0.0411, 0.0045, 0.553], ["O", 0.1631, 0.4166, 0.5657], ["O", 0.9367, 0.6532, 0.626], ["N", 0.1262, 0.7452, 0.3069], ["O", 0.3449, 0.2489, 0.0124], ["O", 0.7764, 0.5443, 0.9811], ["O", 0.8215, 0.5092, 0.755], ["Si", 0.051, 0.7129, 0.6068], ["O", 0.2392, 0.4068, 0.8904], ["O", 0.1416, 0.6245, 0.5957], ["O", 0.2927, 0.0946, 0.6826], ["Si", 0.7404, 0.1895, 0.8369], ["B", 0.9472, 0.4795, 0.3586], ["O", 0.5287, 0.5985, 0.8694], ["O", 0.9015, 0.1947, 0.4691], ["B", 0.9007, 0.9936, 0.3107], ["O", 0.6641, 0.704, 0.5132], ["O", 0.2042, 0.8845, 0.4083], ["N", 0.0178, 0.4616, 0.0292], ["O", 0.6639, 0.1874, 0.7269], ["O", 0.0168, 0.8587, 0.9187], ["B", 0.5923, 0.7038, 0.4304], ["B", 0.0539, 0.0423, 0.1558], ["O", 0.773, 0.8446, 0.5632], ["Si", 0.4945, 0.3664, 0.3346], ["O", 0.4921, 0.2643, 0.4261], ["B", 0.8142, 0.2554, 0.4399], ["B", 0.0122, 0.414, 0.9371], ["B", 0.1203, 0.6749, 0.2367], ["O", 0.7261, 0.2464, 0.5114], ["O", 0.6137, 0.3971, 0.2915], ["O", 0.3072, 0.5539, 0.4862], ["Si", 0.1912, 0.3012, 0.6276], ["B", 0.9978, 0.9387, 0.9897], ["O", 0.2972, 0.0468, 0.0551], ["O", 0.2801, 0.321, 0.7238], ["Si", 0.6766, 0.1505, 0.5984], ["N", 0.0808, 0.9875, 0.052], ["N", 0.9661, 0.0117, 0.2277], ["O", 0.0531, 0.0842, 0.4667], ["O", 0.9012, 0.3211, 0.6788], ["O", 0.7459, 0.6952, 0.6954], ["B", 0.9985, 0.3106, 0.7344], ["Si", 0.0379, 0.7497, 0.8573], ["O", 0.5999, 0.668, 0.3192], ["O", 0.2964, 0.0506, 0.4908], ["O", 0.0542, 0.7892, 0.4911], ["Si", 0.7177, 0.3376, 0.2426], ["O", 0.8958, 0.9798, 0.9948], ["O", 0.7685, 0.411, 0.1356], ["Si", 0.2606, 0.739, 0.9657], ["Si", 0.8245, 0.9597, 0.5377], ["Si", 0.4827, 0.7149, 0.8291], ["O", 0.5878, 0.1178, 0.3522], ["O", 0.6801, 0.224, 0.2018], ["O", 0.0832, 0.2572, 0.695], ["O", 0.9427, 0.966, 0.5893], ["O", 0.7471, 0.0442, 0.5919], ["O", 0.0375, 0.2239, 0.3243], ["N", 0.7075, 0.1031, 0.9531]]}, "notes_on_the_results": {"known_limit": "Against 12 measured cases on GaN and SiC, ten of this method's conduction edges were within about 0.8 eV, as often high as low. MgO's was about 3 eV too low, and that of an oxide of Al and Ti 1.5 eV too high. So a change in the barrier for electrons between insulators was no better than predicting none. "}, "run_times": ["r²SCAN and HSE06 on the channel's crystal in our DFT code (4 atoms): 11 s on 16 vCPUs (Intel Xeon).", "melt, quench and vibrations of the glass with PET-MAD, 6 runs (128 atoms): 2,780 to 3,045 s each on 4 vCPUs (AMD EPYC).", "r²SCAN relaxation of the glass in our DFT code, 6 runs (128 atoms): 94 to 428 s each on 16 vCPUs (AMD EPYC, Intel Xeon).", "levels of the glass in our DFT code, once with HSE06 and twice with dielectric-dependent PBE0, 6 runs (128 atoms): 265 to 539 s each on 16 vCPUs (AMD EPYC, Intel Xeon).", "melt and quench of the insulator on the channel with PET-MAD, 10 runs (310 atoms): 1,288 to 3,826 s each on 16 vCPUs (AMD EPYC).", "r²SCAN relaxation of the stack in our DFT code, 10 runs (400 atoms): 438 to 1,056 s each on 16 vCPUs (AMD EPYC, Intel Xeon)."]}